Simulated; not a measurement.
{"formula": "Mn5PdPt6", "space_group": "Immm", "property": "Bader charges", "method": {"name": "r²SCAN, with Bader's analysis of the density", "program": "our DFT code", "known_error": "In our tests on over 100 crystals, our DFT code's and VASP's mean charges of an element differed by 0.01 e in the median, and by about 0.3 e at most, in perchlorates, where our DFT code's match a calculation with all the electrons."}, "notes": ["Sites are numbered by element in the order of the structure's list, and are given only where an element's atoms differ by 0.05 e or more.", "A Bader charge is not an oxidation state: in a salt it's usually smaller, and in an alloy it also counts how the atoms share the space.", "Our own script averages the atoms' charges, and gives any maximum of the density on a bond between two like atoms of a non-metal or metalloid to those atoms.", "Electrons between the atoms, as in an electride, count as an atom's unless the density has a maximum there.", "The values leave out spin–orbit coupling.", "The remaining notes are on the crystal's structure and ground state.", "r²SCAN can give a metal moments that are too large, or that the real one lacks, and can choose the wrong order.", "r²SCAN's large moments on Mn made several metals' volumes over 5% too large in our tests."], "structure": {"cell": {"a": 3.954, "b": 7.563, "c": 11.869}, "sites": [["Mn", "2a", 0, 0, 0], ["Mn", "4i", 0, 0, 0.3395], ["Mn", "4j", 0.5, 0, 0.1695], ["Pd", "2d", 0.5, 0, 0.5], ["Pt", "4h", 0, 0.261, 0.5], ["Pt", "8l", 0, 0.2436, 0.1682]], "relaxed_in": "r²SCAN", "starting_structure": "a calculated one from the Alexandria database"}, "values": {"mean_charges_e": {"Mn": 0.98, "Pd": -0.18, "Pt": -0.79}, "charges_of_unlike_sites_e": {"Pt1": -0.75, "Pt2": -0.81}, "mean_basin_volumes_Å3": {"Mn": 10.2, "Pd": 15.1, "Pt": 18.6}}, "ground_state": {"method": "r²SCAN", "program": "our DFT code", "energy_above_hull_meV_per_atom": 0, "magnetic_order": "antiferromagnetic"}, "run_times": {"this_property": ["Our DFT code, r²SCAN single point with Bader charges (24 atoms, 270 k-points, spin-polarised): 1.9 min on 16 vCPUs (Intel Xeon)."]}}